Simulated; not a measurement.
{"formula": "CrBe12", "space_group": "I4/mmm", "property": "Bader charges", "method": {"name": "r²SCAN, with Bader's analysis of the density", "program": "our DFT code", "known_error": "In our tests on over 100 crystals, our DFT code's and VASP's mean charges of an element differed by 0.01 e in the median, and by about 0.3 e at most, in perchlorates, where our DFT code's match a calculation with all the electrons."}, "notes": ["Sites are numbered by element in the order of the structure's list, and are given only where an element's atoms differ by 0.05 e or more.", "A Bader charge is not an oxidation state: in a salt it's usually smaller, and in an alloy it also counts how the atoms share the space.", "Our own script averages the atoms' charges, and gives any maximum of the density on a bond between two like atoms of a non-metal or metalloid to those atoms.", "Electrons between the atoms, as in an electride, count as an atom's unless the density has a maximum there.", "The remaining notes are on the crystal's structure and ground state.", "r²SCAN puts the magnetic metals Cr, Fe and Co too low in energy beside many of their compounds, so one that has been made can seem unstable, most of all where that element is among its competing phases.", "r²SCAN can give a metal moments that are too large, or that the real one lacks, and can choose the wrong order."], "values": {"mean_charges_e": {"Cr": 0.47, "Be": 1.07}, "charges_of_unlike_sites_e": {"Be1": 1.2, "Be2": 0.93, "Be3": 1.08}, "mean_basin_volumes_Å3": {"Cr": 12.1, "Be": 3.9}, "electrons_outside_the_atoms_per_formula_unit": 13.34}, "structure": {"cell": {"a": 7.229, "c": 4.118}, "sites": [["Cr", "2a", 0, 0, 0], ["Be", "8f", 0.25, 0.25, 0.25], ["Be", "8i", 0.349, 0, 0], ["Be", "8j", 0.2871, 0.5, 0]], "relaxed_in": "r²SCAN", "starting_structure": "a calculated one from the Materials Project"}, "ground_state": {"method": "r²SCAN", "program": "our DFT code", "energy_above_hull_meV_per_atom": 7, "magnetic_order": "ferromagnetic"}, "notes_on_the_results": {"notes": ["The density has maxima away from the nuclei, whose 13.34 electrons per formula unit belong to no atom.", "The basins leave out 45% of the cell, where the density is under 0.001 electrons per bohr³ or belongs to no atom."]}, "run_times": {"this_property": ["Our DFT code, r²SCAN single point with Bader charges (13 atoms, 864 k-points, spin-polarised): 35 s on 16 vCPUs (AMD EPYC)."]}}